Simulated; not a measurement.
{"formula": "LiInNpCl6", "space_group": "P-31c", "property": "magnetic ground state among collinear orders", "method": {"name": "r²SCAN+rVV10", "program": "dft", "known_error": "On compounds of Ce, Yb and the actinides in our tests, it told rightly whether a magnet has a net moment or is an antiferromagnet in 29 of 41, and gave moments to 30 of 43 that have no magnetic order."}, "notes": ["The moments are spins alone, and a site's is that within a sphere whose radius is about 0.4 of its atom's shortest bond.", "The values with spin–orbit coupling rest on a further run, with no atom moved and the spins started along c. All the others leave it out. A small change in an actinide's spin doesn't show that the coupling matters little.", "A partly filled 5f shell has several states in r²SCAN, and a calculation can end in one that is up to 0.1 eV per atom above the lowest, with another gap and another ranking of the magnetic orders.", "The moments on neptunium are the spins alone, without the orbital moment, which opposes the spin and is usually as large or larger. The real moments on neptunium, and their order, may be quite different, or they may vanish.", "r²SCAN puts the filled 5f levels of neptunium too high and the empty ones too low, so the real gap may be much wider than r²SCAN's, as it was by 1.5 to 2 eV in our tests of three dioxides."], "caution": "Some of these results are doubtful; see the notes after them.", "values": {"magnetic_order": "ferromagnetic", "kind_of_order_is_decided_in_this_method": false, "net_moment_μB_per_formula_unit": 3.0, "magnetisation_T": 0.13, "site_moments_μB": {"Np": 2.88}, "with_spin_orbit": {"sizes_of_spin_moments_μB": {"Np": 2.73}, "net_spin_moment_μB_per_formula_unit": 2.87}, "without_it_on_the_same_k_points": {"sizes_of_spin_moments_μB": {"Np": 2.88}, "net_spin_moment_μB_per_formula_unit": 3.0}, "list_of_orders": [{"order": "parallel spins", "energy_meV_per_magnetic_atom": 0}, {"order": "spins opposed in none of the Np–Np pairs at 6.69 Å and all at 7.76 Å", "energy_meV_per_magnetic_atom": 0.1}, {"order": "spins opposed in none of the Np–Np pairs at 6.69 Å and half at 7.76 Å", "energy_meV_per_magnetic_atom": 0.2}, {"order": "spins opposed in 2/3 of the Np–Np pairs at 6.69 Å and 2/3 at 7.76 Å", "energy_meV_per_magnetic_atom": 0.5}]}, "structure": {"cell": {"a": 6.688, "c": 13.453}, "sites": [["Li", "2c", "1/3", "2/3", 0.25], ["In", "2b", 0, 0, 0], ["Np", "2d", "2/3", "1/3", 0.25], ["Cl", "12i", -0.005, 0.3646, 0.6397]], "relaxed_in": "r²SCAN+rVV10", "starting_structure": "a calculated one from the Alexandria database"}, "ground_state": {"method": "r²SCAN+rVV10", "program": "dft", "energy_above_hull_meV_per_atom": 121}, "notes_on_the_results": {"notes": ["By their coarse meshes of k-points, the list's energies can be several meV off.", "The lowest orders that were compared lie within 1 meV per magnetic atom of each other, so in this method the crystal would order only below about 10 K, if at all, unless other pairs of spins couple more strongly.", "The magnetic order is undecided, since the lowest states are too close to rank with confidence. One of them has opposed spins and no net moment, and the values are for another.", "This is the lowest state found from seven collinear starts. The list's distances and energies, per Np, are from rougher runs with fewer k-points, on the structure relaxed from parallel spins. With the full k-points, and relaxed only where that promised a gain, the best other state lies 0.1 meV per Np higher. The gap depends on the order: in r²SCAN+rVV10 and on the same k-points, another state, with opposed spins and no net moment, has a gap that is 0.05 eV wider. The list leaves out further states, from +0.5 up."]}}